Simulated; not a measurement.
{"formula": "CaMg3(CO3)4", "space_group": "R32", "property": "vacancy", "of": {"defect": "Ca vacancy", "charge": 0}, "method": {"name": "r²SCAN supercell, relaxed in a fixed cell", "program": "dft", "known_error": "In 25 pure metals the vacancy's energy was 0.3 eV from the measured one on average and up to 1.1 eV off, and five vacancies other than O's in compounds with a gap were 0.2 to 1.1 eV too low; no alloy or metallic compound was checked, and of magnetic compounds only two oxides, whose O vacancies were 0.3 and 0.9 eV too high."}, "notes": ["It is in a supercell of 120 atoms that repeats every 11.3 Å.", "In the compound the chemical potential of Ca is at most its element's, and wherever it is lower, the vacancy costs less by as much.", "Only the neutral defect was calculated, though in a crystal with a gap a charged one may cost less.", "The remaining notes are on the crystal's structure and ground state.", "The gap in r²SCAN is typically 20 to 30% too narrow, by our tests."], "caution": "Some of these results are doubtful; see the notes after them.", "structure": {"cell": {"a": 9.507, "c": 7.773}, "sites": [["Ca", "3a", 0, 0, 0], ["Mg", "9d", 0.5438, 0, 0], ["C", "3b", 0, 0, 0.5], ["C", "9e", 0.4553, 0, 0.5], ["O", "9e", 0.5909, 0, 0.5], ["O", "9e", 0.8649, 0, 0.5], ["O", "18f", 0.0106, 0.2088, 0.1826]], "relaxed_in": "r²SCAN", "starting_structure": "a measured one from the Crystallography Open Database"}, "values": {"formation_energy_with_its_atom_put_in_its_element_eV": 10.65, "the_same_with_no_atom_moved_eV": 11.05, "element_as": "fcc Ca (space group Fm-3m)", "change_of_net_moment_muB": 2.0}, "ground_state": {"method": "r²SCAN", "program": "dft", "energy_above_hull_meV_per_atom": 5, "magnetic_order": "none"}, "notes_on_the_results": {"notes": ["Relaxing moves the nearest atoms: 6 O by 0.12 Å outwards.", "The crystal's gap in r²SCAN is 5.69 eV, and the vacancy leaves 2.0 empty states about 0.1 eV above the valence band. Its filled levels lie up to about 0.1 eV above the valence band.", "Many real oxides, nitrides and halides trap a hole on one or two anions beside a cation's vacancy, and a functional without exact exchange tends to spread it. So such a vacancy's empty levels may lie much deeper in the gap, and nothing here shows that it is a shallow acceptor.", "A learned potential (PET-OMat) gave DFT its first guess, and found no other low minimum by pushing the atoms around this vacancy. Two further starting structures for DFT had a new bond between two of the vacancy's anions. Those gave no clearly lower form."]}, "run_times": {"this_property": ["The learned potential PET-OMat, relaxations of a supercell with a vacancy (119 atoms, 1 defect position): 5.6 min on 16 vCPUs (AMD EPYC).", "r²SCAN relaxation in a fixed cell, 7 runs (8 k-points): from 49 s (119 atoms, 5 steps) to 1.9 min (119 atoms, spin-polarised, 5 steps) on 16 vCPUs (AMD EPYC), summing to 9.4 min.", "r²SCAN single point, 14 runs (119 atoms, spin-polarised): from 60 s (8 k-points) to 4.2 min (3×3×3 k-mesh) on 16 vCPUs (AMD EPYC), summing to 21 min.", "r²SCAN single point, 2 runs (20 atoms): 16 s (48 k-points) and 33 s (162 k-points) on 4 vCPUs (AMD EPYC).", "Together these used 9.7 vCPU-hours.", "Its runs, timed or not, include those on the perfect crystal, but not any shared ones behind its element's energy."]}}